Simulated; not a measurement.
{"formula": "RbH5", "space_group": "C2/m", "property": "Bader charges", "method": {"name": "r²SCAN, with Bader's analysis of the density", "program": "our DFT code", "known_error": "In our tests on over 100 crystals, our DFT code's and VASP's mean charges of an element differed by 0.01 e in the median, and by about 0.3 e at most, in perchlorates, where our DFT code's match a calculation with all the electrons."}, "notes": ["Sites are numbered by element in the order of the structure's list, and are given only where an element's atoms differ by 0.05 e or more.", "A Bader charge is not an oxidation state: in a salt it's usually smaller, and in an alloy it also counts how the atoms share the space.", "Our own script averages the atoms' charges, and gives any maximum of the density on a bond between two like atoms of a non-metal or metalloid to those atoms.", "The remaining notes are on the crystal's structure and ground state.", "The gap in r²SCAN is typically 20 to 30% too narrow, by our tests."], "structure": {"cell": {"a": 7.776, "b": 5.054, "c": 4.887, "beta": 126.65}, "sites": [["Rb", "2a", 0, 0, 0], ["H", "2d", 0, 0.5, 0.5], ["H", "4i", 0.2726, 0, 0.7471], ["H", "4i", 0.3423, 0, 0.684]], "relaxed_in": "r²SCAN", "starting_structure": "a calculated one from the Alexandria database"}, "values": {"mean_charges_e": {"Rb": 0.84, "H": -0.17}, "charges_of_unlike_sites_e": {"H1": -0.68, "H2": -0.12, "H3": 0.04}, "mean_basin_volumes_Å3": {"Rb": 27.8, "H": 9.8}}, "ground_state": {"method": "r²SCAN", "program": "our DFT code", "energy_above_hull_meV_per_atom": 57, "magnetic_order": "none"}, "run_times": {"this_property": ["Our DFT code, r²SCAN single point with Bader charges (6 atoms, 8×8×8 k-mesh): 7 s on 4 vCPUs (Intel Xeon)."]}}